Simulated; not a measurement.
{"step": "Ni(CH2CHCH2)2* → Ni(CH2CHCH2)* + CH2CHCH2*", "covered_by": "CH3*, 6 in the cell, or 5.2 a nm²", "face": "NiSi₂(111)", "about": "Part of a network of reactions for the thermal atomic layer deposition of NiSi2 on itself. The slab was cut from the crystal at rev-vdW-DF2's lattice (a = 5.437 Å), and is 10.9 Å thick, with its lowest 50% of atoms held and Si outermost. In rev-vdW-DF2 it had the lowest surface energy of 18 endings of 9 low-index faces that aren't polar, each in its smallest cell, at chemical potentials midway between those of the film's equilibria with its two neighbouring solids. In rev-vdW-DF2's tests of this slab with Cl, CO and an adatom, a finer k-mesh than the energies' moved an energy of adsorption by up to 0.02 eV (2.5%), a wider cell (where the site was the same) by 0.009 eV (1.1%), and more held layers by 0.01 eV (1.2%), where the percentages are of those energies' mean size.", "method": "Plane-wave PAW DFT in our DFT code. rev-vdW-DF2 made the structures and vibrations, from starts that learned potentials proposed, and r²SCAN+rVV10, optB88-vdW and RPBE are single points on those structures. optB88-vdW is close kin to rev-vdW-DF2, so their agreement shows little. RPBE has no dispersion, so it binds large fragments too weakly, to the slab and to each other. A star marks what is adsorbed. Energies are electronic, with no zero-point energy unless they say so. PET-MAD ran with D3 dispersion. The slab is Ni36Si72, with its lowest 54 atoms held, in a cell of 1.15 nm² by 30 Å, with a dipole correction. Its k-mesh is 2×2 shifted for structures and 3×3 shifted for energies, which are extrapolated from a Gaussian smearing of 0.2 eV. Each energy had a search for lower electronic states. rev-vdW-DF2's also tested for a magnet, and the other methods have spin only where it found one. In a bond or a structure the slab's atoms are marked (s) and the layer's (l), and z is from the slab's highest atom under the layer alone. Atoms count as bonded within 1.22 times the sum of their covalent radii plus 0.1 Å, and hollows of different stacking aren't told apart. Wavenumbers are with the slab held still, so by the reduced mass the stretch of a bond to one of its atoms is too low, by up to about half where that atom is much the lighter. The layer is held still too, so the stretch of a heavy atom's bond to one of its light atoms can be several times too low. The layer's copies are spectators, and whatever the equation names is added to them. Every structure has that same count, which stay whole on the slab but are arranged anew, and its energy is taken against the layer alone, as its own search arranged it, which needn't be the lowest way. What is added can squeeze the spectators into the rest of a small cell, which can cost more than on a wide face at this coverage. Only a metal atom that is added, bare or in a complex, may bond to spectators, and not if one of its ligands is their like. Any other bond to one counts as another species, and so as another step. Whether such a layer would form, or last at a process's temperature, isn't tested here. Each reactant and product is at its lowest found, in a cell of its own with the whole layer. But Ni(CH2CHCH2)2* was sought by landing the free molecule, so a lower form may lie behind a barrier. A path may pass through such a form, and the values still count from the given one.", "the_layer_alone_in_rev-vdW-DF2": {"copies_by_their_bonds": {"C to 1 Si": 6}}, "search": "The learned potential PET-MAD began 32 scans, tried tops in 80 further arrangements of the spectators, and refined the lowest. DFT tried 2 of its lowest paths, and a lower one may exist. Moves between sites, of the spectators too, are taken to be faster than the step.", "known_errors": ["Against 15 barriers of small molecules on Ru, Rh, Ir and NiAl, derived from measurements (three are those of functionals that match molecular beams, one of them RPBE), the mean absolute error was 0.41 eV (46% of the mean size) in rev-vdW-DF2, 0.50 (55%) in r²SCAN+rVV10, 0.35 (39%) in optB88-vdW and 0.16 (18%) in RPBE. On average rev-vdW-DF2 put the 7 from the gas 0.56 eV (77%) too low, the 5 splittings on the surface 0.29 eV (31%) too low and the 3 recombinations 0.28 eV (22%) too high. In rev-vdW-DF2, 29 differences between them of over 0.2 eV (0.87 on average) were 58% off, and 86% had the right sign. So rev-vdW-DF2 missed our pass mark (0.2 eV and 25%, with differences under 50% off and 85% right in sign). RPBE met it. Trends between faces are barely tested. No measured case had a halogen, a precursor or a large ligand, or was on Mo or a silicide.", "In all 26 whole reactions that were checked against tabulated enthalpies (of metal halides, carbonyls and RuO₄), all four methods put the way from the gaseous precursor to the film too far uphill, by a mean 1.6 to 1.9 eV a molecule (47% to 57% of the mean size). Their spread doesn't show this error, and how it's shared among the steps is unknown.", "That check is of clean faces. Among spectators only two values were checked, water's binding among O on Ru and CO's barrier to burning among O on Rh (with 0.44 of a layer, against the measured 0.5), and the mean absolute error was 0.18 eV (20% of the mean size) in rev-vdW-DF2, 0.33 (37%) in r²SCAN+rVV10, 0.18 (21%) in optB88-vdW and 0.27 (30%) in RPBE. These are too few for a pass.", "A lower arrangement may exist. A fragment that is no step's reactant has seldom had such a start.", "Of 161 random states and tops on covered faces, a search twice as long from another seed found one lower by over 0.1 eV for 29 (18%), by 1.12 eV at most, and only a higher one for 25. It found one for 1 of the 2 that had none.", "In 14 random cases with no spin in the narrower cells, VASP's r²SCAN+rVV10 gave the saddles' heights over their two ends within 0.008 eV of this program's on average (1.0% of their mean size), and 0.04 eV at worst."], "outcome": "The top is a saddle that was converged on DFT's forces, with a negative curvature along its mode. DFT relaxations from its two sides gave the structures before and after it. Those could stop at 0.05 eV/Å, so either may be a shelf and no true minimum.", "top_above_the_reactants_eV": {"covered": {"rev-vdW-DF2": 0.43, "r²SCAN+rVV10": 0.46, "optB88-vdW": 0.39, "RPBE": 0.36, "range": "0.10 eV, 24% of their mean size (0.07 eV without RPBE)"}, "clean": {"rev-vdW-DF2": 0.17, "r²SCAN+rVV10": 0.15, "optB88-vdW": 0.15, "RPBE": 0.08}}, "top_above_the_free_molecule_eV": {"covered": {"rev-vdW-DF2": -1.19, "r²SCAN+rVV10": -1.44, "optB88-vdW": -1.34, "RPBE": 0.84, "range": "2.28 eV, 190% of their mean size (0.25 eV without RPBE)", "signs": "differ, but only by RPBE's"}, "clean": {"rev-vdW-DF2": -2.73, "r²SCAN+rVV10": -3.03, "optB88-vdW": -2.83, "RPBE": -1.44}}, "rise_of_the_top_from_the_clean_face_eV": {"rev-vdW-DF2": 1.54, "r²SCAN+rVV10": 1.58, "optB88-vdW": 1.49, "RPBE": 2.28, "range": "0.79 eV, 46% of their mean size (0.09 eV without RPBE)", "signs": "agree"}, "entrance": "PET-MAD pressed the molecule through the layer onto the slab and lifted it off in several ways, and DFT relaxed only the highest point of the lowest one or two, with the height of its centre held and springs that keep its bonds from stretching far, which can raise it. A point whose layer then moved by over 0.8 Å is passed over, so the easiest way in may be lower. It lay 3.8 Å from the slab, and at -0.22 eV against the free molecule in rev-vdW-DF2. So no clear barrier over the gas was seen, but the potential may hide one further in. The layer moved by up to 0.4 Å in that relaxation, so a point further in may lie higher.", "rates": {"about": "By transition-state theory, at kT/h over the highest in free energy of the top and the two sides, with no tunnelling, diffusion or count of equivalent paths. Where two fragments meet, a constant is per site, and is to be multiplied by both coverages. The adsorbate's atoms vibrate harmonically on a rigid slab, with imaginary modes and those under 50 cm⁻¹ raised to that, which understates the entropy of what is loosely bound. They leave out the layer's own vibrations and the entropy of its arrangements. The products apart have no energy here, so no rise to them is counted.", "°C": [200, 300, 400], "forward": {"rev-vdW-DF2_zero_point_change_to_the_top_eV": -0.04, "rev-vdW-DF2_prefactor_over_the_top_at_300_°C_per_s": "1.1e+13", "log10_rate_constant_per_s": {"rev-vdW-DF2": [8.8, 9.6, 10.1], "r²SCAN+rVV10": [8.5, 9.3, 9.9], "optB88-vdW": [9.2, 9.9, 10.4], "RPBE": [9.5, 10.2, 10.7], "range": [1.0, 0.9, 0.8], "range_without_RPBE": [0.7, 0.6, 0.5]}}, "from_the_gas": {"about": "Of an ideal gas that is trapped at every collision, and then either leaves or takes this step, on 15 sites a nm². It assumes a free way to where the path begins, which may be a ready hole in the layer, so the real chance may be orders of magnitude lower.", "collisions_per_site_and_s_at_10_Pa": [6800.0, 6200.0, 5700.0], "log10_chance_per_collision_if_the_way_in_is_free": {"rev-vdW-DF2": [0.0, 0.0, 0.0], "r²SCAN+rVV10": [0.0, 0.0, 0.0], "optB88-vdW": [0.0, 0.0, 0.0], "RPBE": [-15.5, -13.7, -12.5], "range": [15.5, 13.7, 12.5], "range_without_RPBE": [0.0, 0.0, 0.0]}}}, "in_rev-vdW-DF2": {"apart": {"Ni(CH2CHCH2)2*": "Ni to 1 Si; C to 1 Si (×2)", "CH2CHCH2*": "C to 1 Si"}, "along_the_path": {"before": {"eV_against_the_top_on_the_structures_mesh": -0.15, "parting_Ni1–C5_Å": 2.09, "bonded": "Ni to 1 Ni and 1 Si; C to 1 Si (×2)"}, "top": {"eV_against_the_top_on_the_structures_mesh": 0.0, "parting_Ni1–C5_Å": 2.54, "bonded": "Ni to 1 Ni and 2 Si; C to 1 Si (×2)"}, "after": {"eV_against_the_top_on_the_structures_mesh": -1.01, "parting_Ni1–C5_Å": 4.25, "bonded": "Ni to 3 Ni and 4 Si; C to 1 Si (×2)"}}, "at_the_top": {"bonds_to_the_slab_Å": {"Ni1–Si(s)": [2.2, 2.62], "Ni1–Ni(s)": [2.5], "C7–Si(s)": [1.94], "C10–Si(s)": [1.94]}, "own_bonds_Å": {"C2–C5": 1.35, "C5–C7": 1.49, "Ni1–C13": 2.1, "C10–C13": 1.5, "Ni1–C15": 2.02, "C13–C15": 1.4}, "bader_charge_e": -1.25, "bader_charges_e": {"Ni1": 0.09, "C2": -0.07, "C5": -0.06, "C7": -0.59, "C10": -0.58, "C13": -0.09, "C15": -0.13}, "work_function_eV": {"the_layer_alone": 4.17, "with_it": 3.75}, "wavenumbers_cm-1": "22 83 116 125 139 146 167 181 211 238 250 331 373 396 424 504 516 643 678 695 699 862 866 875 915 925 946 1014 1029 1087 1098 1164 1174 1232 1269 1355 1382 1386 1413 1481 1595 2943 2950 2995 2996 3009 3026 3034 3049 3121 3135", "to_the_nearest_spectators_Å": ["H11–H(l) 1.96", "H16–H(l) 2.03", "H6–H(l) 2.05"], "structure_Å": "Ni1 0.00 0.00 1.46; C2 -1.07 -1.46 3.65; H3 -0.49 -0.77 4.26; H4 -0.94 -2.52 3.86; C5 -1.95 -1.05 2.70; H6 -2.11 0.02 2.55; C7 -2.83 -1.98 1.95; H8 -2.66 -3.02 2.28; H9 -3.88 -1.74 2.15; C10 2.81 1.41 1.90; H11 2.83 2.48 2.16; H12 3.73 0.95 2.29; C13 1.62 0.75 2.55; H14 1.87 -0.14 3.14; C15 0.42 1.41 2.85; H16 0.29 2.44 2.51; H17 -0.18 1.12 3.72; Ni(s) -0.73 -0.87 -0.77; Si(s) 1.18 -1.93 0.13; Si(s) -0.75 1.40 -0.06; Si(s) -2.69 -1.96 0.01; Si(s) 2.99 1.35 -0.03; H(l) 4.31 3.77 2.21; H(l) 0.25 4.45 2.31; H(l) -4.04 0.68 2.35"}}, "notes": ["In RPBE the reactant lies above the free molecule at this structure, so barriers and rates from that state mean little there."], "doubts": ["Some of these results are doubtful; see the notes after them."], "notes_on_the_results": {"doubts": ["On a rigid slab the saddle has no imaginary mode, so its lowest one is left out of the rates."]}, "run_times": ["a search for a fragment's layers with the learned potential PET-MAD (180 atoms): 7,710 s on 16 vCPUs (AMD EPYC).", "anneals by molecular dynamics, and relaxations with a learned potential, and not DFT (132 atoms): 97 s on one shared H100.", "relaxations with a learned potential, and not DFT (132 atoms): 1 s on one shared H100.", "rev-vdW-DF2 relaxation of a slab in our DFT code, 3 runs (132 atoms): 87 to 113 s each on 16 vCPUs (AMD EPYC).", "rev-vdW-DF2 single point on a slab in our DFT code, with a search for lower electronic states, 4 runs (132 to 149 atoms): 112 to 628 s each on 16 vCPUs (AMD EPYC, Intel Xeon).", "a search for a fragment's poses with the learned potential PET-MAD (125 atoms): 778 s on 16 vCPUs (AMD EPYC).", "a search for a step's saddles with the learned potential PET-MAD, 2 runs (125 to 149 atoms): 1,961 to 3,888 s each on 16 vCPUs (AMD EPYC, Intel Xeon).", "a search for a fragment's poses among spectators with the learned potential PET-MAD (149 atoms): 1,860 s on 16 vCPUs (Intel Xeon).", "rev-vdW-DF2 search for a saddle and its ends in our DFT code, with the learned potential PET-MAD choosing the steps (149 atoms): 1,411 s on 16 vCPUs (Intel Xeon).", "r²SCAN+rVV10 single point on a slab in our DFT code, with a search for lower electronic states, 2 runs (132 to 149 atoms): 240 to 295 s each on 16 vCPUs (AMD EPYC, Intel Xeon).", "optB88-vdW single point on a slab in our DFT code, with a search for lower electronic states, 2 runs (132 to 149 atoms): 106 to 144 s each on 16 vCPUs (Intel Xeon).", "RPBE single point on a slab in our DFT code, with a search for lower electronic states, 2 runs (132 to 149 atoms): 96 to 155 s each on 16 vCPUs (Intel Xeon).", "rev-vdW-DF2 force constants of an adsorbate by finite differences in our DFT code, 3 runs (149 atoms): 650 to 1,963 s each on 16 vCPUs (AMD EPYC, Intel Xeon)."]}